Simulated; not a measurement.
{"film": "NiAl", "face": "NiAl(110)", "precursor": "Ni(Me-amd)2", "co_reactants": ["Al(C2H5)3"], "abbreviations": {"HMe-amd": "N,N'-dimethylacetamidine, C4H10N2", "Me-amd": "N,N'-dimethylacetamidinate, C4H9N2"}, "about": "A calculated cycle of thermal atomic layer deposition (ALD), in growth on one face of the film itself, so it says nothing of nucleation on another material. Its values are calculated, and use a measurement only where they say so. The precursor and the process may never have been tried, and volatility wasn't calculated. * marks an adsorbed species, (g) a gas and (s) a solid. Formulas show which atoms are joined, and no multiple bonds.", "caveat": "In rev-vdW-DF2's tests of this slab with Cl, CO and an adatom, a finer k-mesh than the energies' moved an energy of adsorption by up to 0.02 eV (1.2%), a wider cell (where the site was the same) by 0.01 eV (1.1%), and more held layers by 0.04 eV (2.9%), where the percentages are of those energies' mean size.", "series": ["Thermal ALD on NiAl(110) with Al(C2H5)3, in which the metal's precursor changes", "Thermal ALD on NiAl(110) from Ni(Me-amd)2, in which the co-reactant changes", "Thermal ALD from Ni(Me-amd)2 and Al(C2H5)3, in which the film or its face changes"], "conditions": "Ni(Me-amd)2 at 10 Pa for 2 s, then Al(C2H5)3 at 100 Pa for 10 s, each followed by 5 s in vacuum. Single Al(C2H5)3 units are in equilibrium with larger molecules, which are taken to land as such units with no barrier.", "method": {"slab": "The slab was cut from the crystal at rev-vdW-DF2's lattice (a = 2.881 Å), and is 6.2 Å thick, with its lowest 50% of atoms held and Al and Ni outermost. In rev-vdW-DF2 it had the lowest surface energy of 8 endings of 5 low-index faces that aren't polar, each in its smallest cell, at chemical potentials midway between those of the film's equilibria with its two neighbouring solids.", "dft": "Plane-wave PAW DFT in our DFT code. Each adsorbed fragment and each step was calculated alone on a slab about 11 to 14 Å wide. Learned potentials proposed poses and paths, and rev-vdW-DF2 gave the structures and the adsorbates' harmonic vibrations. r²SCAN+rVV10, optB88-vdW and RPBE are single points on those. optB88-vdW is close kin to rev-vdW-DF2, so their agreement shows little. RPBE has no dispersion, and can leave a molecule unbound on those structures, which acts as a false barrier to its landing, so its kinetics means little for bulky precursors.", "network": "The steps were listed by rule: the loss of each ligand, the scissions of small fragments, chosen transfers of H and of ligands, and the ways to volatile products. A step outside that list may be faster. A metal complex or silane that any of our cycles doses is taken only in the pose in which it lands, even where a step makes it on the face. Some have a form that is lower by 0.2 to about 2 eV, so such a step can be far too slow. A larger ligand breaks down only by the one or two routes that a rough search with the learned potential PET-MAD found easiest, and takes H in one order. That choice matters: for one Ru precursor, adding other cycles' carbon fragments cut the growth 7 to 600 times, and the precursor's own deposition thousands of times. The co-reactant by itself runs on all this cycle's steps, which depend on the precursor's ligands, so its own deposit, and whether growth counts as self-limited, can differ greatly between cycles on one face.", "rates": "Harmonic transition-state theory, on the adsorbates' own modes less a saddle's lowest, with those under 50 cm⁻¹ raised to that, and ideal gases with their full entropy. There's no tunnelling, and equivalent paths count once. Diffusion and a molecule's landing in its adsorbed state are assumed to have no barrier. An atom joins or leaves a solid, with no barrier, as a bare adatom. On a flat face a lone one usually lies well above the solid, so the last ligand may leave more easily at a real step or island. A metal atom can also do so with one of the face's O, as at a kink, and in a further run with one halogen. Either can give etching, which may or may not be real. Where DFT's layers of a compound film's own elements, or of Al or Zn, gather into islands, atoms also pass straight between those and the solids, which can speed etching as well as growth, though a step's values are a lone adatom's. Other atoms first have to leave theirs.", "simulation": "Our own mean-field rate equations, with 15 sites a nm² and nothing fitted to measurements, ran from the clean face for up to 100 cycles. Residues can go on building up for thousands, so even a growth that isn't marked as still changing may later fall, or stop. By-products never return, one with a metal, Si or B but no C or H leaves no faster than its vapour pressure in that functional allows (where it isn't also a reactant, and the calculated solids and 100 Pa of O2 can make it up; RPBE's is often many powers of ten above the others', and can give false etching), and the face keeps its structure. In a cycle, residues stay on top and block the face, and a solid that their chemical potentials favour is only noted. The precursor was also run by itself, on the steps that all its cycles on this face share, and once more with its metal's carbides, nitrides, oxides and phosphides free to grow and one atomic layer of the film within reach. Any carbon of its own can also become graphite, with no barrier, in a third such run, and in no other. In those three its own O, and its N except on a nitride, are crowded as its other fragments are. No other solid has a surface of its own, so the model can miss the growth of an oxide that ends a real window. The cycles ended sooner only where they repeated exactly, or were very slow to integrate. Any others are marked as still changing if their deposit varied by over 5% plus 0.005 atoms a nm² in the last 30, unless they swing. A swing's mean can depend on the time steps. The metal and each calculated compound of the film's two elements can grow, with no barrier to nucleation or to mixing, though a bare metal atom reaches a compound only through its pure solid, and one atomic layer of the earlier film can react in each cycle, or in the whole of a reactant's run by itself. Many windows rest on that depth. Bare foreign adatoms that are under 1e-20 a site name no solid, unless the face also holds islands of them, or bare carbon chains.", "crowding": "A fragment's binding weakens as in DFT's layers of it, or of one with the same two or more atoms other than H, and steeply beyond the densest, which a small cell can make too sharp for a large ligand. Any other, and NH3, is raised by the layer's spreading pressure times its van der Waals footprint, and if it's volatile by at most its binding. Any attraction in DFT's layers is left out, unless single atoms gather into islands. A gas with a calculated vapour pressure counts as volatile above 1e-4 Pa, a sharp switch that can itself start or stop the growth. Only this cycle's own layers lend their curves, so another cycle on this face may crowd the same fragment differently. A molecule that may lie on top of the layer takes almost no room, so one that evaporates slowly can pile up past a layer. A metal complex's saddle is raised as its reactants are, and any other by the mean of its two sides. There are no hydrogen bonds between unlike species, so NH3 and H2O are hindered too much. In 5678 of our rev-vdW-DF2 calculations of a fragment or a saddle in a layer of another, made after this rule was chosen, the mean rise was 0.52 eV, and 0.80 eV by this rule, whose mean error was 0.50 eV (77% of the rises' mean size). 40% of those layers were of O, CO, Cl or F, and 75% on pure metals. A full layer can jam, since a step's products need their whole size in it, which can give a false lack of growth. Growth can be very sensitive to those sizes: making one residue 7% smaller cut one cycle's a hundredfold, and giving fragments that differ only in H their own sizes, in place of one, moved some onsets by over 200 K, in several functionals alike. The model also assumes that H crowds only H, that bare metal atoms crowd only each other, that a co-reactant's own O, N, halogen, Si, B, Al or Zn species crowd only each other (but for O beside a halide or oxide precursor), and that all the rest crowd each other. In DFT's layers those groups do crowd each other. The assumption stands in for a real layer's defects and for reactions on top of it, so the groups' amounts can add up to more than a real face holds. One further run has a single group. Where a layer was calculated in two cells, and its lone fragment binds more strongly in the wider one than in the narrower, that gain is left out, as is any smaller repulsion."}, "checks_against_measurements": ["This model missed our pass mark against published processes (70% of each outcome right, and temperatures within 50 K, better than guessing their median and 75% in order). So did an earlier version, whose cases guided its changes. It ran at its own doses, on flat faces, and is fitted to no case, but wasn't built blind to any. Growth counted, self-limited or not, at any temperature that the paper tried, unless one foreign solid stayed favoured. The figures are rev-vdW-DF2's. Its new cases are too few for a pass. Of 6 processes that grew the metal, it grew it in 3, but all of those are just old cases with one more dose. In 6 that grew an oxide or a nitride, it grew no metal, but nothing else either. For 7 precursors, its temperatures of decomposition were a mean 219 K from the published ones (42% of the absolute temperature; +162 K with its sign), or 120 K (23%; +40 K) if their carbon can become graphite, against 85 K for guessing their median. Many of the published ones are only upper bounds, and one is disputed. On the old cases, which are no test of the changes, it grew the metal in 19 of the 24 that did (RPBE in 4, and rev-vdW-DF2 in 2 if every adsorbate crowds every other), and wrongly in 3 of the 11 that didn't. It was off by 78 K (16%; +58 K) in 18 lowest reported temperatures of growth, against 47 K for guessing, and by 267 K (50%; +255 K) in 8 of decomposition, or 126 K (24%; +37 K) with graphite, against 86 K. Temperatures outside 50 to 650 °C count as those ends, and without graphite 9 of the 15 precursors didn't decompose below 650 °C. Most of the processes that grew the metal burn the ligands of Ru, Rh or Ir, and none confirms the model's growth from a chloride, or of a silicide or an aluminide.", "Against the tabulated enthalpies of 26 whole reactions of 12 precursors (halides, carbonyls and RuO₄), for each molecule of precursor, the mean absolute error was 1.57 eV (47% of the mean size) in rev-vdW-DF2, 1.59 (47%) in r²SCAN+rVV10, 1.94 (57%) in optB88-vdW and 1.76 (52%) in RPBE. Every one was too far uphill in every method, so the methods' spread doesn't show this error. VASP repeated three of them in all but RPBE, and was a further 0.05 to 0.36 eV uphill (2% to 13% of the error). In rev-vdW-DF2, 93 differences between them of over 0.3 eV (5.1 on average) were 15% off, and 95% had the right sign. So rev-vdW-DF2 missed our pass mark (0.5 eV and 15%). For 3 that burn two precursors' ligands, the mean absolute error was 5.53 eV (8.9% of the mean size) in rev-vdW-DF2, 4.46 (7.1%) in r²SCAN+rVV10, 5.67 (9.1%) in optB88-vdW and 4.88 (7.8%) in RPBE. So rev-vdW-DF2 missed our pass mark (the same).", "Against 15 barriers of small molecules on Ru, Rh, Ir and NiAl, derived from measurements (three are those of functionals that match molecular beams, one of them RPBE), the mean absolute error was 0.41 eV (46% of the mean size) in rev-vdW-DF2, 0.50 (55%) in r²SCAN+rVV10, 0.35 (39%) in optB88-vdW and 0.16 (18%) in RPBE. On average rev-vdW-DF2 put the 7 from the gas 0.56 eV (77%) too low, the 5 splittings on the surface 0.29 eV (31%) too low and the 3 recombinations 0.28 eV (22%) too high. In rev-vdW-DF2, 29 differences between them of over 0.2 eV (0.87 on average) were 58% off, and 86% had the right sign. So rev-vdW-DF2 missed our pass mark (0.2 eV and 25%, with differences under 50% off and 85% right in sign). RPBE met it. Trends between faces are barely tested. No measured case had a halogen, a precursor or a large ligand, or was on Mo or a silicide.", "Against 9 binding energies of H, O and small molecules on Ru, Rh and Ir, derived from measurements, the mean absolute error was 0.33 eV (29% of the mean size) in rev-vdW-DF2, 0.49 (43%) in r²SCAN+rVV10, 0.33 (29%) in optB88-vdW and 0.29 (25%) in RPBE. In rev-vdW-DF2, all of them were too strong. RPBE's error is mostly that of NH₃ and two alkanes, which it binds too weakly or not at all. In rev-vdW-DF2, 7 differences between them of over 0.2 eV (0.61 on average) were 25% off, and 100% had the right sign. So rev-vdW-DF2 missed our pass mark (0.2 eV and 25%, with differences under 50% off and 85% right in sign). Trends between faces are barely tested. No measured case had a halogen, a precursor or a large ligand, or was on Mo or a compound."], "this_network": {"fragments": 54, "steps": {"with a saddle": 85}, "layers": 15}, "how_steps_are_given": "Each functional's list is the reaction energy and the barrier (electronic, in eV), and log10 of the rate constant per second at 200, 300 and 400 °C. All are for the bare face, and count from reactants that lie apart, so crowding changes them. A rate is the constant times each reactant's coverage, and a landing's is for one site at its dose's pressure. The bonds and the prefactor are rev-vdW-DF2's, and the prefactor goes with the electronic barrier at 300 °C. The lists of fastest steps rank only scissions, chosen transfers and desorption, and not additions or most other reverse steps, which may be faster.", "cycle": {"simulation": "rev-vdW-DF2's at 75 °C", "outcome": "self-limited growth, off the film's composition, with solid C favoured", "its last cycle's balance for each Ni atom, to two figures, without traces but with side reactions, which an endless supply of gas can make huge": "Ni(Me-amd)2(g) + 1.7 Al(C2H5)3(g) → Ni(s) + 1.8 Al(Me-amd)(C2H5)2(g) + 0.072 HMe-amd(g) + 0.18 CH3NC(CH3)NCH2(g) + 0.7 C2H4(g) + 0.93 C2H6(g) + 0.12 C2H2(g) + 0.12 H2(g)", "route": "One closed route along that cycle's net flows, for one unit of Ni. Others run beside it, so its net reaction needn't be the balance.", "net": {"reaction": "Ni(Me-amd)2(g) + 2 Al(C2H5)3(g) → Ni(s) + 2 Al(Me-amd)(C2H5)2(g) + C2H4(g) + C2H6(g)", "electronic energy, and free energy at 200, 300 and 400 °C with each gas at 1 bar, in eV": {"rev-vdW-DF2": [-3.91, -4.39, -4.49, -4.59], "r²SCAN+rVV10": [-4.01, -4.5, -4.6, -4.7], "optB88-vdW": [-3.95, -4.43, -4.54, -4.63], "RPBE": [-3.64, -4.13, -4.23, -4.33]}, "agreement": "The functionals agree on the sign at 300 °C, where they differ by up to 0.37 eV, or 8% of its mean size.", "by_other_methods": {"about": "Enthalpy at 298 K, partly from measurement. The gases and the solid's free atoms are in each method, in Gaussians, with rev-vdW-DF2's vibrations. The atoms condense by their elements' measured enthalpies of sublimation (CRC Handbook, 2000), and a compound forms from its elements in rev-vdW-DF2. It has no spin–orbit coupling, whose lowering of a heavy atom would put deposition further downhill. No rate or simulation uses it. Against the tabulated enthalpies of 12 reductions of gaseous halides and oxides by H₂, the mean absolute error was 0.46 eV (20% of the mean size) in ωB97M-V, 0.55 (23%) in ωB97M(2) and 0.35 (15%) in CCSD(T). So ωB97M-V missed our pass mark (0.5 eV and 15%). On the 26 reactions by which the slabs' methods were checked, the mean absolute error was 0.72 eV (21% of the mean size) in ωB97M-V, 0.85 (25%) in ωB97M(2) and 0.32 (9.4%) in CCSD(T). On the 3 that burn ligands, the mean absolute error was 1.68 eV (2.7% of the mean size) in ωB97M-V, 1.68 (2.7%) in ωB97M(2) and 0.32 (2.1%) in CCSD(T) (on the 1 that gave a value). No scored case had Rh or Ir. The double hybrid ωB97M(2) can break down on Ni and Co complexes: it gives 4.0 eV for Ni(CO)4 → Ni + 4 CO, over twice CCSD(T)'s 1.9. No scored case had Co.", "enthalpy_at_25_°C_eV": {"CCSD(T)": -3.74, "ωB97M-V": -4.3, "ωB97M(2)": -3.34}}}, "doses": [{"dose": "Ni(Me-amd)2", "sum": "Ni(Me-amd)2(g) + 2 Al(C2H5)2* → Ni(s) + 2 Al(Me-amd)(C2H5)2(g)", "steps": [{"step": "Ni(Me-amd)2(g) → Ni(Me-amd)2*", "rev-vdW-DF2": [-3.33, 0.0, 3.7, 3.7, 3.7], "r²SCAN+rVV10": [-3.45, 0.0, 3.7, 3.7, 3.7], "optB88-vdW": [-3.51, 0.0, 3.7, 3.7, 3.7], "RPBE": [-0.98, 0.0, 3.7, 3.2, 2.1]}, {"step": "Ni(Me-amd)2* → Ni(Me-amd)* + Me-amd*", "rev-vdW-DF2": [-0.01, 0.42, 8.2, 9.0, 9.5], "r²SCAN+rVV10": [0.05, 0.49, 7.5, 8.4, 9.0], "optB88-vdW": [-0.05, 0.39, 8.6, 9.3, 9.8], "RPBE": [-0.51, 0.38, 8.7, 9.4, 9.9], "bonds_at_the_saddle": "Ni–N 3.11 Å", "log10_prefactor": 12.7}, {"step": "Ni(Me-amd)* → Ni* + Me-amd*", "rev-vdW-DF2": [0.23, 0.43, 7.6, 8.4, 9.0], "r²SCAN+rVV10": [0.32, 0.49, 7.1, 8.0, 8.6], "optB88-vdW": [0.21, 0.44, 7.5, 8.4, 8.9], "RPBE": [0.38, 0.78, 3.9, 5.4, 6.4], "bonds_at_the_saddle": "Ni–N 3.21 Å", "log10_prefactor": 12.2}, {"step": "Al(C2H5)2* + Me-amd* → Al(Me-amd)(C2H5)2*", "times": "2", "rev-vdW-DF2": [-0.12, 0.24, 8.1, 8.6, 8.9], "r²SCAN+rVV10": [-0.12, 0.2, 8.6, 8.9, 9.2], "optB88-vdW": [-0.15, 0.25, 8.0, 8.5, 8.8], "RPBE": [0.29, 0.61, 4.2, 5.3, 6.1], "bonds_at_the_saddle": "Al–N 3.06 Å", "log10_prefactor": 10.7}, {"step": "Al(Me-amd)(C2H5)2* → Al(Me-amd)(C2H5)2(g)", "times": "2", "rev-vdW-DF2": [1.47, 1.47, 6.5, 9.0, 10.8], "r²SCAN+rVV10": [1.64, 1.64, 4.6, 7.5, 9.5], "optB88-vdW": [1.56, 1.56, 5.5, 8.2, 10.1], "RPBE": [-0.5, 0.0, 13.0, 13.1, 13.1], "log10_prefactor": 21.9}, {"step": "Ni* → Ni(s)", "reaction_energy_eV": {"rev-vdW-DF2": -0.96, "r²SCAN+rVV10": -1.2, "optB88-vdW": -0.92, "RPBE": -0.87}}]}, {"dose": "Al(C2H5)3", "sum": "2 Al(C2H5)3(g) → 2 Al(C2H5)2* + C2H4(g) + C2H6(g)", "steps": [{"step": "Al(C2H5)3(g) → Al(C2H5)3*", "times": "2", "rev-vdW-DF2": [-1.2, 0.0, 4.9, 4.8, 4.8], "r²SCAN+rVV10": [-1.37, 0.0, 4.9, 4.8, 4.8], "optB88-vdW": [-1.25, 0.0, 4.9, 4.8, 4.8], "RPBE": [0.16, 0.16, -3.0, -2.5, -2.1]}, {"step": "Al(C2H5)3* → Al(C2H5)2* + C2H5*", "times": "2", "rev-vdW-DF2": [-0.11, 11.1, 11.5, 11.8], "r²SCAN+rVV10": [-0.06, 0.19, 11.3, 11.7, 11.9], "optB88-vdW": [-0.11, 0.27, 10.5, 11.0, 11.3], "RPBE": [-0.32, 0.26, 10.6, 11.1, 11.4], "bonds_at_the_saddle": "Al–C 3.17 Å", "log10_prefactor": 13.4}, {"step": "C2H5* → C2H4* + H*", "rev-vdW-DF2": [0.06, 0.78, 5.2, 6.5, 7.3], "r²SCAN+rVV10": [-0.15, 0.64, 6.7, 7.7, 8.4], "optB88-vdW": [0.21, 0.94, 3.5, 5.0, 6.1], "RPBE": [0.27, 0.94, 3.5, 5.0, 6.1], "bonds_at_the_saddle": "C–H 1.50 Å", "log10_prefactor": 13.3}, {"step": "C2H5* + H* → C2H6*", "rev-vdW-DF2": [-0.67, 0.64, 6.1, 7.3, 8.2], "r²SCAN+rVV10": [-0.62, 0.62, 6.3, 7.5, 8.3], "optB88-vdW": [-0.7, 0.72, 5.2, 6.6, 7.5], "RPBE": [-0.99, 0.67, 5.8, 7.1, 8.0], "bonds_at_the_saddle": "C–H 1.65 Å", "log10_prefactor": 12.9}, {"step": "C2H4* → C2H4(g)", "rev-vdW-DF2": [0.49, 0.49, 11.4, 12.1, 12.6], "r²SCAN+rVV10": [0.65, 0.65, 9.7, 10.7, 11.4], "optB88-vdW": [0.44, 0.44, 12.0, 12.6, 13.0], "RPBE": [-0.11, 0.0, 13.0, 13.1, 13.1], "log10_prefactor": 16.5}, {"step": "C2H6* → C2H6(g)", "rev-vdW-DF2": [0.19, 0.19, 12.1, 12.3, 12.4], "r²SCAN+rVV10": [0.21, 0.21, 12.0, 12.2, 12.3], "optB88-vdW": [0.25, 0.25, 11.5, 11.8, 12.0], "RPBE": [-0.1, 0.0, 13.0, 13.1, 13.1], "log10_prefactor": 14.0}]}]}, "competing_reactions": {"fastest_steps_of_each_reactant_and_ligand": {"Ni(Me-amd)2*": [{"step": "Ni(Me-amd)2* → Ni(Me-amd)* + Me-amd*", "values": "as above"}, {"step": "Ni(Me-amd)2* → Ni(CH3NC(CH3)NCH2)(Me-amd)* + H*", "rev-vdW-DF2": [0.32, 1.11, 1.9, 3.7, 5.0], "r²SCAN+rVV10": [0.07, 0.97, 3.4, 4.9, 6.0], "optB88-vdW": [0.48, 1.26, 0.3, 2.3, 3.8], "RPBE": [0.88, 1.54, -2.7, -0.1, 1.7], "bonds_at_the_saddle": "C–H 1.58 Å", "log10_prefactor": 13.4}, {"step": "Ni(Me-amd)2* + H* → Ni(Me-amd)* + HMe-amd*", "note": "Its top is the highest of several saddles.", "rev-vdW-DF2": [0.32, 1.16, 0.4, 2.4, 3.9], "r²SCAN+rVV10": [0.37, 1.25, -0.6, 1.7, 3.3], "optB88-vdW": [0.34, 1.24, -0.5, 1.7, 3.3], "RPBE": [1.4, -2.2, 0.3, 2.1], "bonds_at_the_saddle": "Ni–N 1.98 Å, N–H 1.42 Å", "log10_prefactor": 12.6}, {"step": "Ni(Me-amd)2* → Ni(Me-amd)2(g)", "rev-vdW-DF2": [3.33, 3.33, -13.2, -7.2, -3.0], "r²SCAN+rVV10": [3.45, 3.45, -14.4, -8.2, -3.8], "optB88-vdW": [3.51, 3.51, -15.0, -8.7, -4.3], "RPBE": [0.98, 0.98, 11.9, 13.1, 13.1], "log10_prefactor": 22.1}], "Al(C2H5)3*": [{"step": "Al(C2H5)3* → Al(C2H5)2* + C2H5*", "values": "as above"}, {"step": "Al(C2H5)3* → Al(C2H5)3(g)", "rev-vdW-DF2": [1.2, 1.2, 6.4, 8.5, 9.9], "r²SCAN+rVV10": [1.37, 1.37, 4.5, 6.9, 8.6], "optB88-vdW": [1.25, 1.25, 5.8, 8.0, 9.5], "RPBE": [-0.16, 0.0, 13.0, 13.1, 13.1], "log10_prefactor": 19.0}], "Me-amd*": [{"step": "Me-amd* → CH3NC(CH3)NCH2* + H*", "rev-vdW-DF2": [0.25, 1.07, 2.5, 4.3, 5.5], "r²SCAN+rVV10": [0.05, 0.94, 4.0, 5.5, 6.5], "optB88-vdW": [0.39, 1.22, 1.0, 3.0, 4.4], "RPBE": [0.58, 1.4, -0.9, 1.4, 3.1], "bonds_at_the_saddle": "C–H 1.57 Å", "log10_prefactor": 13.7}], "C2H5*": [{"step": "C2H5* → CH3CH* + H*", "rev-vdW-DF2": [0.35, 0.78, 5.6, 6.9, 7.7], "r²SCAN+rVV10": [0.12, 0.67, 6.9, 7.9, 8.6], "optB88-vdW": [0.5, 0.88, 4.5, 5.9, 6.9], "RPBE": [0.62, 1.0, 3.3, 5.0, 6.1], "bonds_at_the_saddle": "C–H 1.88 Å", "log10_prefactor": 13.7}, {"step": "C2H5* → C2H4* + H*", "values": "as above"}, {"step": "C2H5* → CH2* + CH3*", "rev-vdW-DF2": [0.75, 1.4, -1.8, 0.6, 2.4], "r²SCAN+rVV10": [0.45, 1.27, -0.5, 1.7, 3.3], "optB88-vdW": [0.91, 1.53, -3.2, -0.5, 1.4], "RPBE": [1.13, 1.62, -4.2, -1.3, 0.7], "bonds_at_the_saddle": "C–C 2.12 Å", "log10_prefactor": 12.9}]}, "the_precursor_alone": {"about": "One dose and purge of the precursor on the clean face at 400 °C, in rev-vdW-DF2's simulation.", "gases_given_off_less_taken_up_per_nm2": {"CH3NC(CH3)NCH2(g)": 9600, "H2(g)": 7700, "Ni(Me-amd)2(g)": -6400, "HCN(g)": 3000, "CH3NCCH2(g)": 1500, "CH3CHNCH3(g)": 1500, "HMe-amd(g)": 300}, "left_on_each_nm2": {"CN*": 4.9, "Ni*": 1.7}, "one_of_its_routes": "Ni(Me-amd)2(g) → Ni(s) + 2 CH3NC(CH3)NCH2(g) + H2(g)", "steps": [{"step": "Ni(Me-amd)2(g) → Ni(Me-amd)2*", "values": "as above"}, {"step": "Ni(Me-amd)2* → Ni(Me-amd)* + Me-amd*", "values": "as above"}, {"step": "Ni(Me-amd)* → Ni* + Me-amd*", "values": "as above"}, {"step": "Me-amd* → CH3NC(CH3)NCH2* + H*", "times": "2", "values": "as above"}, {"step": "CH3NC(CH3)NCH2* → CH3NC(CH3)NCH2(g)", "times": "2", "rev-vdW-DF2": [2.4, 2.4, -5.7, -1.4, 1.6], "r²SCAN+rVV10": [2.71, 2.71, -9.0, -4.2, -0.7], "optB88-vdW": [2.41, 2.41, -5.8, -1.5, 1.5], "RPBE": [0.96, 0.96, 9.6, 11.2, 12.4], "log10_prefactor": 19.7}, {"step": "2 H* → H2*", "note": "Its top is the highest of several saddles.", "rev-vdW-DF2": [0.57, 0.78, 5.4, 6.9, 7.9], "r²SCAN+rVV10": [0.86, 0.87, 4.4, 6.1, 7.3], "optB88-vdW": [0.44, 0.78, 5.5, 7.0, 8.0], "RPBE": [0.36, 0.74, 5.8, 7.3, 8.3], "bonds_at_the_saddle": "H–H 1.26 Å", "log10_prefactor": 13.8}, {"step": "H2* → H2(g)", "rev-vdW-DF2": [0.04, 0.04, 11.8, 11.7, 11.6], "r²SCAN+rVV10": [0.04, 0.04, 11.8, 11.7, 11.6], "optB88-vdW": [0.05, 0.05, 11.6, 11.6, 11.5], "RPBE": [-0.01, 0.0, 12.3, 12.1, 11.9], "log10_prefactor": 12.0}, {"step": "Ni* → Ni(s)", "values": "as above"}]}, "by_thermodynamics": {"about": "Each reactant's most favourable overall reaction by itself or with the film, whatever its rate, among the calculated solids and this network's gases, by rev-vdW-DF2's free energy at 300 °C.", "Ni(Me-amd)2": {"reaction": "23/2 NiAl(s) + Ni(Me-amd)2(g) → 5/2 Ni5Al3(s) + 4 AlN(s) + 7/2 C(s) + 9/2 CH4(g)", "electronic energy, and free energy at 200, 300 and 400 °C with each gas at 1 bar, in eV": {"rev-vdW-DF2": [-12.3, -13.9, -14.15, -14.4], "r²SCAN+rVV10": [-12.71, -14.31, -14.57, -14.81], "optB88-vdW": [-13.36, -14.96, -15.22, -15.46], "RPBE": [-10.34, -11.93, -12.19, -12.44]}, "agreement": "The functionals agree on the sign at 300 °C, where they differ by up to 3.03 eV, or 22% of its mean size."}, "Al(C2H5)3": {"reaction": "2 NiAl(s) + Al(C2H5)3(g) → Ni2Al3(s) + 9/4 C(s) + 15/4 CH4(g)", "electronic energy, and free energy at 200, 300 and 400 °C with each gas at 1 bar, in eV": {"rev-vdW-DF2": [-2.68, -4.12, -4.39, -4.65], "r²SCAN+rVV10": [-2.75, -4.18, -4.45, -4.71], "optB88-vdW": [-2.64, -4.08, -4.34, -4.6], "RPBE": [-2.52, -3.95, -4.22, -4.48]}, "agreement": "The functionals agree on the sign at 300 °C, where they differ by up to 0.23 eV, or 5% of its mean size."}}, "decomposition_in_the_gas": {"method": "Single points in Gaussian bases in our DFT code, on PBE0-D3(BJ) structures, for the single steps that a search with the learned potential OrbMol-v2 found likeliest. Saddles have transition-state theory's rates, and bonds that break without one a ceiling, from rejoining at every collision. The rates are for 10 Pa of the vapour in 100 Pa of N2, and are forward ones alone, so less is lost where the products rejoin. Surfaces, chains and routes of several steps aren't counted, and can be far faster. Against 5 measured rates of silanes' and aluminium alkyls' eliminations at high pressure, the rates were off by a mean factor of 18.1 in ωB97M-V, 19.8 in PBE0-D3(BJ) and 86.0 in r²SCAN-D4. As free-energy barriers, in ωB97M-V, 8 differences between them of over 0.2 eV (0.68 on average) were 29% off, and 100% had the right sign. So ωB97M-V missed our pass mark (tenfold, with differences under 50% off and 85% right in sign). No transition metal's rate was checked, nor the slowing at low pressure. These rates aren't in the simulation.", "Ni(Me-amd)2": {"fastest_at_400_°C": "Ni(Me-amd)2 → NiH(Me-amd) + CH3NC(CH3)NCH2", "doubts": ["Some of these results are doubtful; see the notes after them."], "log10 of a ceiling on the calculated channels' forward rate per second at 200, 300 and 400 °C": {"ωB97M-V": [-7.4, -2.3, 1.3], "PBE0-D3(BJ)": [-8.8, -3.4, 0.4], "r²SCAN-D4": [-7.5, -3.5, -0.3], "ωB97M(2)": [-10.5, -4.7, -1.8], "CCSD(T)": [-9.3, -5.1, -1.8]}, "notes_on_the_results": {"doubts": ["The fastest channel, Ni(Me-amd)2 → NiH(Me-amd) + CH3NC(CH3)NCH2, needs a change of spin, so its real rate may be lower by many powers of ten.", "ωB97M-V's energy of Ni(Me-amd)2 → NiH(Me-amd) + CH3NC(CH3)NCH2 is 43 kJ/mol below CCSD(T)'s 326 (both electronic), so the main value is unsure.", "The energy of Ni(Me-amd)2 → NiH(Me-amd) + CH3NC(CH3)NCH2 by ωB97M(2) lies 43 kJ/mol outside the other functionals' 283 to 305 (all electronic). Either side may be wrong."]}}, "Al(C2H5)3": {"fastest_at_400_°C": "Al(C2H5)3 → AlH(C2H5)2 + C2H4", "log10 of the calculated channels' forward rate per second at 200, 300 and 400 °C": {"ωB97M-V": [-1.5, 1.0, 2.8], "PBE0-D3(BJ)": [-0.8, 1.6, 3.3], "r²SCAN-D4": [0.5, 2.6, 4.2], "ωB97M(2)": [-2.0, 0.6, 2.4], "CCSD(T)": [-1.8, 0.8, 2.6]}}}}, "simulated_growth": {"about": "Simulated every 25 °C. Growth is the metal's atoms a nm² in the last cycle, and counts from 0.15. It's unlimited, as in chemical vapour deposition, if it's over 30 or if a dose of the precursor by itself still deposits over a quarter as much after 200 to 1,900 s of it, on the shared steps, which lack any traps or routes that this cycle's add. That deposit may then still be changing, by tenfold or more. What one reactant deposits otherwise is named at about that share, and etching is a net loss of the metal. Such rates assume an endless supply of gas. Self-limited growth needn't be saturated, since the cycle may clear the residues that stop a reactant by itself. A window is where growth is self-limited, the metal's share of the deposit is within 9 at.% of the film's, the precursor doesn't go on depositing with its residues, and no foreign solid is named. One is named only if it's favoured at the end of every dose (in unlimited growth, of the precursor's), among the elements and the incomplete set of compounds, nearly all binary, that were calculated. The face also has to hold over one atom a nm² of each of its foreign elements, even if only in whole ligands, so a solid may be favoured within a window too. Of several, the one that gains most for each of its atoms is named, though another may be more stable. Where the cycles swing, and no solid passes that test in all of them, one that passes it in over half of them is named. All four functionals put every checked deposition from a halide, a carbonyl or RuO4 too far uphill, by about half of its enthalpy's mean size, so a lack of growth, or etching, may be false even where they agree.", "doubt": "Any metal from the precursor by itself grows at this compound face's rates, though it would soon cover the face, so such growth may be false. As the precursor lands, a ligand already lets go of much of its hold on the metal, so its binding includes that, and its first barriers aren't those of the whole molecule. Whether a search finds such a form is partly chance, and can make similar precursors' binding differ by over 2 eV. The precursor's carbon has no sink in the model's main runs, so any that stays shuts the face, and limits the growth by assumption. A lack of deposition by the precursor alone, or a window's upper end, is therefore no sign that it's stable. In the other limit, if its carbon can also become graphite with no barrier, which may be too easy, the precursor alone first goes on depositing at 75 °C in rev-vdW-DF2. Only bare C atoms and chains become graphite, so any other fragments can jam the face, and delay that by over 100 K. At 200 to 225 °C in r²SCAN+rVV10 the cycles don't settle, but swing, and their mean is given. Such swings need the model's uniform layer, and may not be real.", "rev-vdW-DF2": {"°C": [100, 150, 200, 250, 300, 350, 400], "Ni in a cycle": [1.8, 18, 800, 4100, 6800, 6100, 4100], "Al in a cycle": [0, 0, 0.26, 5.3, 22, 39, 92], "Ni from the precursor alone, with no sink for its carbon": [0.73, 17, 800, 3800, 6700, 6100, 5500], "Ni from the precursor alone, if its residues can form solids, and its carbon graphite, with no barrier": [0.73, 17, 800, 3800, 6200, 3600, 3200], "atoms from Al(C2H5)3 alone, in one dose after a long exposure of the clean face": [0, 0, 0, 0.024, 0.13, 0.61, 2.4], "C left in broken ligands by its first dose": [5.2, 4.1, 4.9, 5.3, 5.4, 5.1, 4.9]}, "r²SCAN+rVV10": {"outcomes": {"50 to 275 °C": "self-limited growth, off the film's composition, with solid C favoured", "300 to 325 °C": "no growth of NiAl, with solid AlN favoured", "350 to 400 °C": "no growth of NiAl, with solid C favoured", "425 to 450 °C": "no growth of NiAl, with solid C favoured; the co-reactant by itself, from the clean face, goes on depositing its own metal", "475 to 650 °C": "the cycles deposit an excess of the co-reactant's metal, with solid C favoured; the co-reactant by itself, from the clean face, goes on depositing its own metal"}, "°C": [100, 150, 200, 250, 300, 350, 400], "Ni in a cycle": [1.0, 0.99, 1.1, 2.2, 0, 0, 0], "Al in a cycle": [0, 0, 0, 0.045, 0.012, 0, 0.14], "Ni from the precursor alone, with no sink for its carbon": [0, 0, 0, 0.013, 0.14, 1.3, 9.9], "Ni from the precursor alone, if its residues can form solids, and its carbon graphite, with no barrier": [0, 0, 0, 0.013, 0.14, 1.3, 9.8], "atoms from Al(C2H5)3 alone, in one dose after a long exposure of the clean face": [0, 0, 0, 0.023, 0.012, 0.03, 0.14], "still_changing_in_the_last_cycle": "125 to 175 and 300 °C", "earlier_cycles_that_did_grow_where_the_last_doesn't,_if_ten_or_more": {"300 °C": 18}, "where_the_layer_swings_from_cycle_to_cycle_so_that_the_last_ones'_mean_is_given": "200 to 225 °C", "C left in broken ligands by its first dose": [6.7, 6.8, 6.8, 6.7, 6.6, 6.5, 6.6]}, "optB88-vdW": {"outcomes": {"50 to 125 °C": "self-limited growth, off the film's composition, with solid C favoured", "150 to 450 °C": "unlimited growth, off the film's composition, with solid C favoured", "475 to 650 °C": "the cycles deposit an excess of the co-reactant's metal, with solid C favoured; the co-reactant by itself, from the clean face, goes on depositing its own metal"}, "°C": [100, 150, 200, 250, 300, 350, 400], "Ni in a cycle": [2.3, 1.7, 12, 610, 4400, 19000, 44000], "Al in a cycle": [0, 0, 0.2, 3.0, 4.4, 6.5, 13], "Ni from the precursor alone, with no sink for its carbon": [0.13, 0.77, 18, 690, 4900, 19000, 46000], "Ni from the precursor alone, if its residues can form solids, and its carbon graphite, with no barrier": [0.13, 0.77, 19, 690, 4700, 17000, 40000], "atoms from Al(C2H5)3 alone, in one dose after a long exposure of the clean face": [0, 0, 0.0062, 0.019, 0, 0.025, 0.13], "C left in broken ligands by its first dose": [0.29, 3.3, 3.5, 3.4, 2.5, 2.0, 1.4]}, "RPBE": {"outcomes": {"50 to 150 °C": "no growth of NiAl, with solid C favoured", "175 to 450 °C": "unlimited growth, off the film's composition, with solid C favoured", "475 to 600 °C": "no growth of NiAl, with solid C favoured", "625 to 650 °C": "no growth of NiAl, with solid C favoured; the co-reactant by itself, from the clean face, goes on depositing its own metal"}, "°C": [100, 150, 200, 250, 300, 350, 400], "Ni in a cycle": [0, 0.049, 0.66, 2.5, 7.1, 3.9, 1.8], "Al in a cycle": [0, 0, 0, 0, 0, 0, 0], "Ni from the precursor alone, with no sink for its carbon": [0, 0.015, 0.42, 2.5, 7.1, 4.0, 2.0], "Ni from the precursor alone, if its residues can form solids, and its carbon graphite, with no barrier": [0, 0.015, 0.42, 2.5, 7.1, 4.0, 2.0], "still_changing_in_the_last_cycle": "450 to 475 and 525 to 650 °C", "C left in broken ligands by its first dose": [0, 0, 0, 0, 0, 0, 0], "at_150_°C_where_the_cycles_give_no_growth": {"left_on_each_nm2": {"Me-amd*": 1.0}, "most_limiting_step": "Me-amd* → CH3NC(CH3)NCH2* + H*, in the dose and purge of Al(C2H5)3. Its barrier on the bare face is 1.40 eV. Made ten times faster both ways, it raises the growth a few cycles later from 0.049 to 0.32, the most of 8 tried that pile up no residue. Over the last 20 of 200 more cycles the mean growth is 0.32 with that haste, and 0.044 without."}}, "rev-vdW-DF2, if every adsorbate crowds every other": {"50 °C": "no growth of NiAl", "75 to 125 °C": "self-limited growth, off the film's composition, with solid C favoured", "150 to 650 °C": "unlimited growth, off the film's composition, with solid C favoured"}}, "one_simulated_cycle": {"about": "Cycle 100 of rev-vdW-DF2's simulation at 75 °C, on each nm². Only the largest amounts are given.", "doses": [{"dose": "Ni(Me-amd)2", "gases_given_off_less_taken_up": {"Al(Me-amd)(C2H5)2(g)": 2.0, "Ni(Me-amd)2(g)": -1.5, "CH3NC(CH3)NCH2(g)": 0.26, "C2H2(g)": 0.18, "Al(C2H5)3(g)": 0.16, "HMe-amd(g)": 0.11, "H2(g)": 0.061}, "left_after_its_purge": {"CN*": 5.9, "Al(Me-amd)(C2H5)*": 0.42, "CH3NC(CH3)NC*": 0.19, "Me-amd*": 0.17, "Ni*": 0.12}, "change_in_solids": {"Ni(s)": 1.5}}, {"dose": "Al(C2H5)3", "gases_given_off_less_taken_up": {"Al(C2H5)3(g)": -2.8, "C2H6(g)": 1.4, "C2H4(g)": 1.1, "Al(Me-amd)(C2H5)2(g)": 0.59, "H2(g)": 0.12, "[Al(C2H5)3]2(g)": -0.0094}, "left_after_its_purge": {"CN*": 5.9, "Al(C2H5)2*": 2.4, "Al(C2H5)*": 0.26, "CH3NC(CH3)NC*": 0.19, "C2H2*": 0.18, "Ni*": 0.12}, "change_in_solids": {}}]}, "simulated_window_up_to_400_°C": {"rev-vdW-DF2": "none", "r²SCAN+rVV10": "none", "optB88-vdW": "none", "RPBE": "none", "agreement": "No functional has one.", "rev-vdW-DF2, if every adsorbate crowds every other": "none", "self-limited growth, without the window's other conditions": {"rev-vdW-DF2": "50 to 75 °C", "r²SCAN+rVV10": "50 to 275 °C", "optB88-vdW": "50 to 125 °C", "RPBE": "none"}}}